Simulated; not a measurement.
{"formula": "Hf2FeRh", "space_group": "P4/mmm", "property": "electric field gradients and quadrupole couplings", "method": {"name": "r²SCAN", "program": "dft", "known_error": "In our tests on 74 crystals, none a known magnet or with a U, 83 quadrupole couplings lay typically 10% from the measured ones, but small ones can be far off, and in four salts with nearly degenerate d orbitals Fe's Mössbauer splittings were mostly 1.6 to 3 times too large."}, "notes": ["The gradients are for atoms at rest. Vzz is the tensor's principal value of largest size. A coupling is the size of eQVzz/h, for the isotope's tabulated quadrupole moment Q (Stone, IAEA, INDC(NDS)-0833, 2021).", "Spin–orbit coupling is left out, which can move the gradients at and beside Hf. In our tests it moved some heavy elements' by next to nothing, and Bi's in Bi₂Se₃ by over half.", "The gradients are those of the magnetic state, whose order, uneven filling of the orbitals or slight distortion can give a site a gradient or an asymmetry that the structure's symmetry forbids. Where it makes a site's atoms differ, the largest is given. An NQR line leaves out the hyperfine field of that order, which would split it.", "The remaining notes are on the crystal's structure and ground state.", "r²SCAN puts the magnetic metals Cr, Fe and Co too low in energy beside many of their compounds, so one that has been made can seem unstable, most of all where that element is among its competing phases.", "r²SCAN can give a metal moments that are too large, or that the real one lacks, and can choose the wrong order."], "caution": "Some of these results are doubtful; see the notes after them.", "values": {"sites": {"Hf": {"Vzz_1e21_V_per_m2": -0.89, "asymmetry": 0.0, "Vzz_axis": "along c", "isotope": "177Hf", "quadrupole_coupling_size_MHz": 72.6, "highest_NQR_line_MHz": 15.6}, "Fe": {"Vzz_1e21_V_per_m2": 1.82, "asymmetry": 0.0}, "Rh": {"Vzz_1e21_V_per_m2": -3.72, "asymmetry": 0.0}}}, "structure": {"cell": {"a": 3.195, "c": 6.44}, "sites": [["Hf", "2g", 0, 0, 0.2395], ["Fe", "1c", 0.5, 0.5, 0], ["Rh", "1d", 0.5, 0.5, 0.5]], "relaxed_in": "r²SCAN", "starting_structure": "a calculated one from the Alexandria database"}, "ground_state": {"method": "r²SCAN", "program": "dft", "energy_above_hull_meV_per_atom": 14, "magnetic_order": "ferromagnetic"}, "notes_on_the_results": {"notes": ["At Fe and Rh, a coarser mesh of k-points may change the gradient by up to a quarter, or by 0.04 × 10²¹ V/m² where it is small.", "The remaining notes are on the crystal's structure and ground state.", "Learned potentials relaxed some other structures of this formula and put them higher, and DFT didn't calculate them, so one may still be lower."]}, "run_times": {"this_property": ["r²SCAN single point with electric field gradients, 2 runs (4 atoms, spin-polarised): 55 s (5,832 k-points) and 84 s (15,000 k-points) on 16 vCPUs (AMD EPYC)."]}}